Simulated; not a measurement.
{"formula": "CaYCuTeS2", "space_group": "Cmcm", "property": "effective masses", "method": {"name": "r²SCAN without spin–orbit coupling or phonons, as the bare bands' conductivity masses, averaged over each edge's carriers at 300 K", "program": "The DFT code and BoltzTraP2 26.3.1", "known_error": "In our tests against HSE06 with spin–orbit coupling, r²SCAN's mean masses were 8% off for the electrons of 12 semiconductors and 13% off for the holes of nine, which were mostly too light."}, "notes": ["A carrier's mass is the harmonic mean over directions.", "The distance to the next band is the least at one k-point, among the states within 0.1 eV of the edge.", "Spin–orbit coupling on its heavy atoms can change the masses markedly.", "Coordinates of k are in the reciprocal axes of the conventional cell.", "The remaining notes are on the crystal's structure and ground state.", "r²SCAN puts Cu's and Ag's filled d levels too high, so such a compound's gap is typically 0.6 to 1.1 eV too narrow, and can close."], "structure": {"cell": {"a": 3.942, "b": 13.579, "c": 10.979}, "sites": [["Ca", "4c", 0, 0.2062, 0.25], ["Y", "4a", 0, 0, 0], ["Cu", "4c", 0, 0.5173, 0.25], ["Te", "4c", 0, 0.8916, 0.25], ["S", "8f", 0, 0.3774, 0.5851]], "relaxed_in": "r²SCAN", "starting_structure": "a calculated one from the Open Quantum Materials Database"}, "values": {"electron_mass_mₑ": 0.76, "electron_masses_by_direction_mₑ": {"along a": 0.37, "along c": 1.1, "along b": 2.8}, "electron_density_of_states_mass_mₑ": 1.2, "effective_density_of_conduction_states_at_300_K_per_cm3": 3.3e+19, "conduction_bottom_at": "zone-boundary point k = (0, 1, 0)", "distance_to_the_next_conduction_band_eV": 0.28, "hole_mass_mₑ": 0.51, "hole_masses_by_direction_mₑ": {"along a": 0.2, "along c": 1.3, "along b": 7.8}, "hole_density_of_states_mass_mₑ": 1.1, "effective_density_of_valence_states_at_300_K_per_cm3": 3e+19, "valence_top_at": "zone-boundary point k = (0, 1, 0)", "distance_to_the_next_valence_band_eV": 0.21}, "ground_state": {"method": "r²SCAN", "program": "dft", "energy_above_hull_meV_per_atom": 65, "magnetic_order": "none"}, "run_times": {"this_property": ["r²SCAN single point with band energies, 6 runs (12 atoms, 96 k-points): from 10 s (bands at 48 k-points) to 22 s (bands at 320 k-points) on 16 vCPUs (AMD EPYC), summing to 96 s.", "r²SCAN single point with band energies (12 atoms, 96 k-points, bands at 1 k-point): 16 s on 4 vCPUs (AMD EPYC).", "BoltzTraP2, band interpolation and Boltzmann transport (12 atoms, 5 bands, 633 irreducible k-points): 14 s on 4 vCPUs (Intel Xeon).", "Together these used 28 vCPU-minutes."]}}